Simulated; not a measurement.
{"formula": "Ni2Mo3O8", "space_group": "P6_3mc", "property": "relaxed structure and ground state", "method": {"name": "MS2", "program": "VASP 6.6.1", "in_general": "The crystal is relaxed with density functional theory in VASP, a plane-wave PAW code, using MS2, a meta-GGA functional, with spin. DFT starts from a learned potential's guess (PET-MAD or PET-OMat) where that lies near the starting structure, and from the starting structure too where the guess goes far. A few collinear magnetic orders are tried wherever a moment survives, and the relaxation keeps the starting symmetry unless such an order lowers it. All this is at 0 K, for perfectly ordered crystals, without zero-point energy, spin–orbit coupling, a Hubbard U or long-range dispersion forces. VASP gives the energies, forces and stresses, and our own optimiser moves the atoms and the cell, with the stress corrected for the finite cutoff. In our tests, runs on one structure settled in states up to 0.17 eV per atom apart, and volumes were up to 8% too small."}, "structure": {"cell": {"a": 5.722, "c": 9.904}, "sites": [["Ni", "2b", "1/3", "2/3", 0], ["Ni", "2b", "1/3", "2/3", 0.4395], ["Mo", "6c", 0.1457, 0.8543, 0.7017], ["O", "2a", 0, 0, 0.0596], ["O", "2b", "1/3", "2/3", 0.8036], ["O", "6c", 0.1696, 0.8304, 0.3182], ["O", "6c", 0.489, 0.511, 0.5839]], "relaxed_in": "MS2", "starting_structure": "a calculated one from the Materials Cloud three-dimensional crystals database, as copied in the data set Massive Atomic Diversity", "before_relaxation": {"space_group": "P6_3mc", "cell": {"a": 5.716, "c": 9.748}, "sites": [["Ni", "2b", "1/3", "2/3", 0], ["Ni", "2b", "1/3", "2/3", 0.4347], ["Mo", "6c", 0.1466, 0.8534, 0.6994], ["O", "2a", 0, 0, 0.0565], ["O", "2b", "1/3", "2/3", 0.8033], ["O", "6c", 0.1706, 0.8294, 0.3167], ["O", "6c", 0.4892, 0.5108, 0.58]]}}, "values": {"volume_Å3_per_atom": 10.8, "density_g_per_cm3": 6.31, "formation_energy_eV_per_atom": -1.709, "band_gap_eV": 1.27, "least_direct_gap_eV": 1.3, "magnetic_order": "ferrimagnetic", "net_spin_moment_μB_per_formula_unit": 0.0, "largest_atomic_spin_moment_μB": 1.6}, "notes_on_the_results": {"notes": ["Relaxed Ni₂Mo₃O₈: space group P6_3mc, 26 atoms in the primitive cell, 10.80 Å³ per atom, 6.31 g/cm³", "Neighbours: Ni1 has 4 O (1 at 1.94 and 3 at 1.95 Å) [NiO₄ tetrahedron, angles 103 to 115°]. Ni2 has 6 O (3 at 2.02 and 3 at 2.10 Å) [NiO₆ octahedron, angles 79 to 96°]. Mo has 6 O at 1.95 to 2.12 Å and 2 Mo at 2.50 Å [MoO₆ octahedron, angles 79 to 101°]. O1 has 3 Mo at 2.02 Å. O2 has 1 Ni at 1.94 Å and 3 Mo at 2.12 Å. O3 has 2 Mo at 1.95 Å and 1 Ni at 2.02 Å. O4 has 2 Ni at 1.95 and 2.10 Å and 2 Mo at 2.08 Å. The shortest Ni–Mo distance is 3.19 Å and Ni–Ni 3.36 Å.", "DFT ends in this structure both from the starting structure and from a learned potential's guess.", "Formation energy: −1.709 eV per atom, from ferromagnetic fcc Ni (space group Fm-3m), bcc Mo (space group Im-3m) and O₂ molecules.", "Magnetism: ferrimagnetic, with no net moment. Its opposed Ni moments are equal, as in an antiferromagnet, and it counts as ferrimagnetic only because no symmetry relates their sites. Spins are opposed in all of the Ni1–Ni2 pairs at 3.36 Å and in all at 4.35 Å. The moments within atomic spheres, whose radii are about 0.4 of each atom's shortest bond and so grow with it, are Ni1 1.58, Ni2 −1.60, O3 −0.03 μB.", "This is the lowest state found from 45 collinear starts (one more did not converge). On one structure close to the final one, rougher runs with fewer k-points give the states these energies in meV per Ni, by the share of pairs that are opposed: this order (all of Ni1–Ni2 at 3.36 Å, all at 4.36 Å and none of Ni1–Ni1 at 5.96 Å), −1.8; parallel, 0; none of Ni1–Ni2 at 3.36 Å, all at 4.36 Å and all of Ni1–Ni1 at 5.96 Å, +1.8. With each relaxed and with the full k-points, this state lies 2.1 meV per Ni below parallel spins. The list leaves out further states, from +331 up.", "Band gap (MS2): 1.27 eV, indirect, from M to a point near k = (0.29, 0.29, 0). Both edges belong to the spin of the negative moments. The least direct gap within one spin is 1.30 eV, at a point near k = (0.38, 0.19, 0). Here k is in the reciprocal axes of the conventional cell."]}, "run_times": {"this_calculation": ["The learned potential PET-OMat, first guess at the structure, which DFT may not use (26 atoms): 15 s on 4 vCPUs (AMD EPYC).", "VASP, MS2 single point, 17 runs (26 atoms, light settings): from 19 min (32 k-points, spin-polarised) to 2.5 h (48 k-points, spin-polarised) on 4 vCPUs, summing to 12 h.", "VASP, MS2 single point, 57 runs (spin-polarised): from 11 min (26 atoms, 75 k-points, light settings) to 5.5 h (52 atoms, 54 k-points) on 16 vCPUs, summing to 68 h.", "VASP, MS2 single point, 3 runs (26 atoms, spin-polarised): from 92 min (100 k-points) to 5.4 h (180 k-points) on 32 vCPUs, summing to 9.7 h.", "The learned potential PET-OMat, finite-difference Hessian to precondition DFT's relaxation, 20 runs: from 10 s to 22 s (both of those: 26 atoms) on 4 vCPUs, summing to 5.4 min.", "VASP, MS2 relaxation, 10 runs (26 atoms, spin-polarised): from 22 min (32 k-points, 3 steps) to 2.8 h (32 k-points, 8 steps) on 16 vCPUs, summing to 14 h.", "VASP, MS2 relaxation, 5 runs (spin-polarised): from 42 min (26 atoms, 75 k-points, 3 steps) to 5.0 h (26 atoms, 245 k-points, 16 steps) on 32 vCPUs (AMD EPYC), summing to 17 h.", "VASP, MS2 single point, unfinished (52 atoms, 54 k-points, spin-polarised, light settings): 6.0 h on 16 vCPUs (AMD EPYC).", "VASP, MS2 relaxation, unconverged, 2 runs (26 atoms, 48 k-points, spin-polarised, 26 steps): 5.8 to 6.5 h each on 32 vCPUs.", "VASP, MS2 relaxation, unfinished, 2 runs (26 atoms, 48 k-points, spin-polarised): 6.0 h each on 16 vCPUs.", "VASP, MS2 relaxation, unfinished, 3 runs (26 atoms, 48 k-points, spin-polarised): 10 h each on 32 vCPUs, summing to 30 h.", "VASP, MS2 single point with band energies (26 atoms, 81 k-points, bands at 74 k-points, spin-polarised): 55 min on 16 vCPUs (AMD EPYC).", "Together these used 3885 vCPU-hours."]}}